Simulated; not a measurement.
{"formula": "TaNiPtCu", "space_group": "I-4m2", "property": "orbital make-up of the electronic states", "method": {"name": "r²SCAN, with Löwdin's projections of the states", "program": "our DFT code", "known_error": "In our tests on 61 crystals, our DFT code and VASP agreed within 0.05 eV on a centre and 1 point on a share nine times in ten, but another choice of orbitals often changes a share by 10 to 60% of itself, and typically moves a centre by 0.1 eV, or by 0.3 for an early metal's d and 0.7 for a metal's p."}, "notes": ["Our DFT code projects the states on free atoms' orbitals, made orthogonal by Löwdin's method, and our own script averages over energy, so counts and shares are approximate.", "A shell's centre is the mean energy of the middle 80% of its filled states, over all its element's atoms, and its marks are the means around their 10% and 90% points. Its count includes its share of the bonds, so a formally empty shell has one too.", "Energies are from the Fermi level, and states are counted down to −12 eV, or −17 for Ta 5d. A shell may have gaps between its marks, so its centre is a mean and needn't be a level. Weight in a distant band can pull a mark far out, and the centre too.", "Densities of states are of both spins, and are converged to about 5%, except beside narrow peaks and in dips. Those at the Fermi level are averaged over about 0.1 eV, so beside a steep edge they take in its tail.", "The rest of the states lies in shells that aren't named, such as most elements' outer s, or in no orbital, as between the atoms. Most metals' empty p shells aren't projected on, so their neighbours' counts and shares take in part of that weight.", "These states are calculated without spin–orbit coupling, which would split Pt 5d and Ta 5d."], "values": {"filled_shells": {"Ta 5d": {"electrons_per_atom": 4.1, "centre_eV": -3.73, "lower_mark_eV": -6.5, "upper_mark_eV": -0.9}, "Ni 3d": {"electrons_per_atom": 8.8, "centre_eV": -2.49, "lower_mark_eV": -4.4, "upper_mark_eV": -1.6}, "Pt 5d": {"electrons_per_atom": 8.9, "centre_eV": -4.91, "lower_mark_eV": -6.4, "upper_mark_eV": -2.4}, "Cu 3d": {"electrons_per_atom": 9.7, "centre_eV": -3.71, "lower_mark_eV": -5.4, "upper_mark_eV": -2.3}}, "states_at_the_fermi_level_per_eV_per_atom": 0.46, "mean_states_per_eV_per_atom_in_ranges_from_the_fermi_level": {"−1.5 to 0 eV": 0.38, "−0.3 to 0 eV": 0.2, "0 to 0.3 eV": 1.04, "0 to 1.5 eV": 0.69}, "shares_at_the_fermi_level_percent": {"Ta 5d": 50, "Ni 3d": 26, "Pt 5d": 10, "Cu 3d": 3, "the rest": 12}, "states_at_the_fermi_level_per_eV_per_atom_of_its_element": {"Ta 5d": 0.92, "Ni 3d": 0.48, "Pt 5d": 0.18, "Cu 3d": 0.058}}, "structure": {"cell": {"a": 3.791, "c": 7.579}, "sites": [["Ta", "2a", 0, 0, 0], ["Ni", "2c", 0, 0.5, 0.25], ["Pt", "2d", 0, 0.5, 0.75], ["Cu", "2b", 0, 0, 0.5]], "relaxed_in": "r²SCAN", "starting_structure": "a calculated one from the Alexandria database"}, "ground_state": {"method": "r²SCAN", "program": "our DFT code", "energy_above_hull_meV_per_atom": 22, "magnetic_order": "none"}, "notes_on_the_results": {"notes": ["Within 1.5 eV of the Fermi level the density of states, per eV and atom and averaged over about 0.1 eV, is highest (1.14) at +0.15 eV. It stays above half of that from +0.03 to +0.53 eV. Within 1.5 eV of the Fermi level it is lowest (0.17) at −0.15 eV."]}, "run_times": {"this_property": ["Our DFT code, r²SCAN single point with density of states (4 atoms, 11×11×11 k-mesh, 19×19×19 k-mesh for the density of states): 56 s on 4 vCPUs (AMD EPYC)."]}}